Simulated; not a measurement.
{"property": "nucleation of a metal on a surface: a small cluster, flat against heaped", "metal": "Mg", "atoms": 4, "substrate": "monolayer MoTe₂", "series": ["Mg clusters on monolayer MoTe₂, by the number of atoms", "Clusters of 4 atoms on monolayer MoTe₂, by the metal", "Clusters of 4 Mg atoms, by the substrate"], "slab": "It's one free-standing layer. Its cell has 48 atoms.", "method": "Plane-wave PAW DFT in our DFT code, with a dipole correction, a 2×2 k-mesh and 0.03 eV of Gaussian smearing, from which the energies are extrapolated to none. r²SCAN+rVV10 (cutoff 450 eV) chose the structures. PBEsol (420 eV) and rev-vdW-DF2 (420 eV) relaxed those again wherever they give a value, with no wider search. Each of these has its own lattice constant. HSE06+D3(BJ) (420 eV) gives single points on r²SCAN+rVV10's structures. r²SCAN+rVV10 in VASP (600 eV) gives single points on r²SCAN+rVV10's structures, for which two starts of the spins were tried. In our DFT code each final energy had a search for lower electronic states with collinear spins, which doesn't try every magnetic order. There is no spin–orbit, zero-point or thermal term, and no vibrations were calculated. The free atom is in each method's lowest state, which needn't be the real atom's.", "search": "The learned potentials PET-MAD-S v1.6.0 and PET-OMat-S v1.0.0 (with D3) and a third one relaxed 470 random, grown and altered starts, and any that split or came within 4.3 Å of its periodic image was dropped. r²SCAN+rVV10 at 450 eV on a 1×1 k-mesh shifted off Γ began to relax 19 of their low structures, and went on with 8, of which 2 had the full settings. A potential also chose some of the relaxations' steps, but every structure here ends on DFT's own forces (at most 0.06 eV/Å, or 0.08 in the other relaxed methods).", "definitions": "A cluster is heaped if an atom sits on top of others, or stands over 1.2 Å above one and clearly further from the slab, so an upright one counts. Any other is called flat, and can be tilted, puckered or even three-dimensional. Either may be a saddle. One under which a bond of the slab has parted counts apart, as reacted. Reactions, alloying and defects weren't searched for. But for their difference, the energies are of the lower of flat and heaped, and a positive binding is a gain.", "known_errors": "This method missed our own marks against measurements. In r²SCAN+rVV10, dimers' binding on metals had a median error of 47% (0.09 eV; always guessing the measured median gives 34%), too strong in 6 of 14, with the right sign in 10 of 11 changes over 0.1 eV. Lone atoms' binding, nearly all on metals, had a median error of 26% (0.53 eV; always guessing the measured median gives 15%), too strong in 21 of 26, with the right sign in 48 of 62 changes over 0.1 eV. Whether the flat cluster of six is the lower gave the observed wetting in 50 of 59 pairs, and wrongly said 'wets' in 9 and 'does not wet' in 0, while guessing that metals alone are wetted gets 50. No nitride, silica or passivated face was among these. A search of twice the effort from another seed, on 25 random pairs of this sort, ended over 0.1 eV lower for 8 of 129 structures and as much higher for 1 (by at most 1.2 eV, or 11% of that one's binding against free atoms). It found 6 forms that the first hadn't, and missed 3. With a denser mesh (and a metal one layer thicker) or a wider sheet, the binding per atom of 12 clusters of four against free atoms moved by at most 0.09 eV (2%). Heaped less flat moved by at most 0.11 eV (10% of its mean size), but for one case whose new search missed the lowest heap, by 2.0 eV.", "doubts": ["Some of these results are doubtful; see the notes after them."], "energies_eV": {"heaped less flat, for the whole cluster (positive if flat is lower)": {"r²SCAN+rVV10": 0.0, "PBEsol": 0.27, "rev-vdW-DF2": 0.27, "HSE06+D3(BJ)": -0.13, "r²SCAN+rVV10 in VASP": 0.01}, "binding per atom, against lone adatoms": {"r²SCAN+rVV10": 0.4, "PBEsol": 0.4, "rev-vdW-DF2": 0.27}, "binding of the last atom, against a lone adatom": {"r²SCAN+rVV10": 0.49, "rev-vdW-DF2": 0.33}, "energy per atom over the bulk metal": {"r²SCAN+rVV10": 1.07, "PBEsol": 0.93, "rev-vdW-DF2": 0.81}, "binding per atom, against free atoms": {"r²SCAN+rVV10": 0.75, "PBEsol": 0.78, "rev-vdW-DF2": 0.57, "HSE06+D3(BJ)": 0.91, "r²SCAN+rVV10 in VASP": 0.75}, "binding against two clusters, of 2 and 2 atoms": {"r²SCAN+rVV10": 0.84, "PBEsol": 0.83, "rev-vdW-DF2": 0.58, "HSE06+D3(BJ)": 0.98}}, "agreement_on_the_sign": {"heaped less flat, for the whole cluster (positive if flat is lower)": "the methods disagree", "binding per atom, against lone adatoms": "all 4 methods agree"}, "structures_in_r²SCAN+rVV10": {"surface_cell_ang": [[14.16, 0.0], [7.08, 12.26]], "flat": {"shape": "planar", "raised_atoms": 0, "distances_between_neighbours_ang": [3.08, 3.09, 3.1, 3.21, 3.21], "each_atom's_nearest_in_the_slab_ang": ["Te 3.09, Te 3.10, Te 3.50", "Te 3.11, Te 3.34, Te 3.49", "Te 3.10, Te 3.17, Te 3.18", "Te 3.11, Te 3.34, Te 3.49"], "heights_over_the_clean_slab's_highest_atom_but_H_ang": [2.45, 2.59, 2.4, 2.59], "largest_move_of_a_slab_atom_but_H_ang": 0.06, "bader_charge_e": 1.98, "atoms'_Hirshfeld_moments_muB": [0.0, 0.0, 0.0, 0.0], "moment_of_the_cell_muB": 0.0, "highest_filled_and_lowest_empty_level_on_the_mesh_from_the_vacuum_eV": [-3.76, -3.42], "binding_within_the_cluster_lifted_off_and_frozen_eV": 0.88, "binding_of_that_frozen_cluster_to_the_slab_eV": 2.11, "distance_to_its_periodic_image_ang": 9.8, "atoms_from_its_middle_ang": ["Mg 0.00 -2.77 -0.06", "Mg 1.55 0.04 0.08", "Mg 0.00 2.70 -0.11", "Mg -1.55 0.03 0.08"], "nearest_slab_atoms_ang": ["Te 1.80 -2.27 -2.53", "Te 0.00 0.76 -2.52", "Te -1.80 -2.27 -2.52", "Te -1.77 3.85 -2.48", "Te 1.77 3.85 -2.48", "Te 3.55 0.76 -2.49", "Te -3.55 0.76 -2.49", "Te 0.00 -5.32 -2.45"]}, "heaped": {"shape": "three-dimensional", "raised_atoms": 1, "distances_between_neighbours_ang": [2.87, 2.87, 2.87], "each_atom's_nearest_in_the_slab_ang": ["Te 2.94, Te 2.96, Te 3.08", "Te 2.99, Te 2.99, Te 3.07", "Te 2.93, Te 2.96, Te 3.08", "Te 3.57"], "heights_over_the_clean_slab's_highest_atom_but_H_ang": [2.19, 2.27, 2.19, 3.83], "largest_move_of_a_slab_atom_but_H_ang": 0.27, "bader_charge_e": 2.36, "atoms'_Hirshfeld_moments_muB": [0.0, 0.0, 0.0, 0.0], "moment_of_the_cell_muB": 0.0, "highest_filled_and_lowest_empty_level_on_the_mesh_from_the_vacuum_eV": [-3.66, -3.33], "binding_within_the_cluster_lifted_off_and_frozen_eV": 0.79, "binding_of_that_frozen_cluster_to_the_slab_eV": 2.21, "distance_to_its_periodic_image_ang": 10.0, "atoms_from_its_middle_ang": ["Mg -0.03 2.37 -0.43", "Mg -2.05 -1.18 -0.35", "Mg 2.04 -1.22 -0.43", "Mg 0.04 0.02 1.21"], "nearest_slab_atoms_ang": ["Te 1.83 -3.07 -2.70", "Te -1.75 3.12 -2.69", "Te 1.74 3.11 -2.69", "Te 3.56 -0.05 -2.68", "Te -1.78 -3.08 -2.65", "Te -3.56 0.00 -2.65", "Te -0.04 -0.02 -2.36"]}}, "states_in_HSE06+D3(BJ)": {"flat": {"moment_of_the_cell_muB": 0.0, "highest_filled_and_lowest_empty_level_on_the_mesh_from_the_vacuum_eV": [-3.8, -3.23]}, "heaped": {"moment_of_the_cell_muB": 0.0, "highest_filled_and_lowest_empty_level_on_the_mesh_from_the_vacuum_eV": [-3.95, -3.14]}, "clean slab": {"band_edges_from_the_vacuum_on_a_3x3_mesh_through_Gamma_eV": [-5.21, -3.7]}, "D3's_part_of_heaped_less_flat_which_can_jump_with_coordination_eV": 0.03}, "lone_adatom": {"binding_against_the_free_atom_eV": {"r²SCAN+rVV10": 0.35, "PBEsol": 0.39, "rev-vdW-DF2": 0.29}, "in_r²SCAN+rVV10": {"each_atom's_nearest_in_the_slab_ang": ["Te 3.19, Te 3.19, Te 3.24"], "heights_over_the_clean_slab's_highest_atom_but_H_ang": [2.47], "largest_move_of_a_slab_atom_but_H_ang": 0.05, "bader_charge_e": 0.54, "atoms'_Hirshfeld_moments_muB": [0.0], "moment_of_the_cell_muB": 0.0, "highest_filled_and_lowest_empty_level_on_the_mesh_from_the_vacuum_eV": [-4.36, -3.69]}}, "free_atom's_unpaired_electrons": {"r²SCAN+rVV10": 0.0, "PBEsol": 0.0, "rev-vdW-DF2": 0.0, "HSE06+D3(BJ)": 0.0, "r²SCAN+rVV10 in VASP": 0.0}, "bulk_metal_cohesive_energy_eV": {"r²SCAN+rVV10": 1.82, "PBEsol": 1.72, "rev-vdW-DF2": 1.37}, "clean_slab_in_r²SCAN+rVV10": {"band_edges_from_the_vacuum_on_a_3x3_mesh_through_Gamma_eV": [-5.07, -3.9]}, "other_runs": "Those of the lone adatom, the clean slab and the other references are in this pair's record of two atoms, and each smaller cluster's in its own.", "notes_on_the_results": {"doubts": ["The program questioned the state or energy of the heaped cluster of 3 in r²SCAN+rVV10 (density_in_vacuum), the heaped cluster of 3 in PBEsol (density_in_vacuum) and the heaped cluster of 3 in rev-vdW-DF2 (density_in_vacuum)."]}, "run_times": ["relaxations with a learned potential, and not DFT, 5 runs (52 atoms): 1 to 10 s each on one shared H100.", "search for a cluster's structures on the learned potential PET-MAD-S v1.6.0 (52 atoms): 287 s on 8 vCPUs (AMD EPYC).", "search for a cluster's structures on the learned potential PET-OMat-S v1.0.0 (52 atoms): 170 s on 8 vCPUs (AMD EPYC).", "r²SCAN+rVV10 points of a first look at a cluster, in our DFT code, 7 runs (52 atoms): 13 to 22 s each on one H100.", "r²SCAN+rVV10 points of a first look at a cluster (first steps chosen on PET-MAD-S v1.6.0, corrected to them), in our DFT code, 5 runs (52 atoms): 19 to 32 s each on one H100.", "r²SCAN+rVV10 points of a first look at a cluster (first steps chosen on PET-OMat-S v1.0.0, corrected to them), in our DFT code, 7 runs (52 atoms): 18 to 26 s each on one H100.", "r²SCAN+rVV10 points that relax a cluster, in our DFT code, 4 runs (52 atoms): 18 to 41 s each on one H100.", "r²SCAN+rVV10 points that relax a cluster (first steps chosen on PET-OMat-S v1.0.0, corrected to them), in our DFT code, 2 runs (52 atoms): 17 to 30 s each on one H100.", "r²SCAN+rVV10 points that relax a cluster (first steps chosen on PET-MAD-S v1.6.0, corrected to them), in our DFT code (52 atoms): 15 s on one H100.", "r²SCAN+rVV10 points that relax a cluster, with the search for lower states (first steps chosen on PET-MAD-S v1.6.0, corrected to them), in our DFT code (52 atoms): 61 s on one H100.", "r²SCAN+rVV10 points that relax a cluster, with the search for lower states, in our DFT code (52 atoms): 40 s on one H100.", "PBEsol points that relax a cluster, with the search for lower states (first steps chosen on PET-MAD-S v1.6.0, corrected to them), in our DFT code (52 atoms): 23 s on one H100.", "rev-vdW-DF2 points that relax a cluster, with the search for lower states (first steps chosen on PET-MAD-S v1.6.0, corrected to them), in our DFT code (52 atoms): 28 s on one H100.", "HSE06+D3(BJ) single point of a cluster on its slab, with the search for lower states, in our DFT code, 2 runs (52 atoms): 104 to 159 s each on one H100.", "r²SCAN+rVV10 single points of a cluster lifted off its slab, with the search for lower states, in our DFT code, 2 runs (4 atoms): 14 to 15 s each on one H100.", "PBEsol points that relax a cluster, with the search for lower states, in our DFT code (52 atoms): 27 s on one H100.", "rev-vdW-DF2 points that relax a cluster, with the search for lower states, in our DFT code (52 atoms): 26 s on one H100."]}